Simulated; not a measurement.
{"formula": "Tl4CdI6", "space_group": "P4/mnc", "property": "relaxed structure and ground state", "method": {"name": "revPBE+D3", "program": "dft", "in_general": "The crystal is relaxed with density functional theory in a plane-wave PAW code, using revPBE+D3, with spin. That is revPBE, a GGA functional, with the D3(BJ) correction for dispersion forces. DFT starts from a learned potential's guess (PET-MAD or PET-OMat) where that lies near the starting structure, and from the starting structure too where the guess goes far. A few collinear magnetic orders are tried wherever a moment survives, and the relaxation keeps the starting symmetry unless such an order lowers it. All this is at 0 K, for perfectly ordered crystals, without zero-point energy, spin–orbit coupling or a Hubbard U.", "caveats": ["Spin–orbit coupling, which is left out, may narrow this gap. In our tests on 202 insulators with thallium, pooled over methods from PBE and r²SCAN to hybrids and G₀W₀, it took 0.15 eV off the gap in the median, and up to 1.0."]}, "values": {"volume_Å3_per_atom": 36.57, "density_g_per_cm3": 6.98, "formation_energy_eV_per_atom": -0.645, "band_gap_eV": 2.07, "least_direct_gap_eV": 2.07, "magnetic_order": "none"}, "structure": {"cell": {"a": 9.135, "c": 9.642}, "sites": [["Tl", "8g", 0.1467, 0.6467, 0.25], ["Cd", "2a", 0, 0, 0], ["I", "4e", 0, 0, 0.2968], ["I", "8h", 0.141, 0.3135, 0]], "relaxed_in": "revPBE+D3", "starting_structure": "a measured one from the Crystallography Open Database", "before_relaxation": {"space_group": "P4/mnc", "cell": {"a": 9.229, "c": 9.605}, "sites": [["Tl", "8g", 0.1466, 0.6466, 0.25], ["Cd", "2a", 0, 0, 0], ["I", "4e", 0, 0, 0.289], ["I", "8h", 0.1411, 0.3157, 0]]}}, "measured": ["Measured at an unlisted temperature: a = 9.229 Å and c = 9.605 Å (Wang et al., Crystal Growth & Design, 2014; COD 4510234). The relaxed volume is 1.6% smaller. In the measured cell, the relaxed fractional coordinates put every atom within 0.08 Å of its measured place."], "notes_on_the_results": {"notes": ["Relaxed Tl₄CdI₆: space group P4/mnc, 22 atoms in the primitive cell, 36.57 Å³ per atom, 6.98 g/cm³", "Neighbours: Tl has 8 I at 3.45 to 3.88 Å and 1 Tl at 3.79 Å. Cd has 6 I (2 at 2.86 and 4 at 3.14 Å) [CdI₆ octahedron]. I1 has 1 Cd at 2.86 Å and 4 Tl at 3.52 Å. I2 has 1 Cd at 3.14 Å and 6 Tl (2 at 3.45, 2 at 3.58 and 2 at 3.88 Å).", "Formation energy: −0.645 eV per atom, from hcp Tl (space group P6_3/mmc), hcp Cd (space group P6_3/mmc) and solid I₂ (space group Cmce).", "Magnetism: no moments survive from a start with parallel spins.", "Band gap (revPBE+D3): 2.07 eV, direct, at Γ. Spin–orbit coupling, which is left out, may narrow this gap. In our tests on 202 insulators with thallium, pooled over methods from PBE and r²SCAN to hybrids and G₀W₀, it took 0.15 eV off the gap in the median, and up to 1.0."]}, "run_times": {"this_calculation": ["revPBE+D3 single point (22 atoms, 3×3×3 k-mesh, spin-polarised): 52 s on 4 vCPUs (AMD EPYC).", "revPBE+D3 relaxation, 2 runs (22 atoms): 13 s (54 k-points, 2 steps) and 14 s (3×3×3 k-mesh, 8 steps) on 16 vCPUs (AMD EPYC).", "revPBE+D3 single point with band energies (22 atoms, 3×3×3 k-mesh, bands at 52 k-points): 49 s on 16 vCPUs (Intel Xeon).", "revPBE+D3 single point with band energies (22 atoms, 3×3×3 k-mesh, bands at 5 k-points): 25 s on 4 vCPUs (AMD EPYC).", "s-dftd3, D3 dispersion energies at several volumes (22 atoms): 1 s on 4 vCPUs (Intel Xeon).", "Together these used 25 vCPU-minutes."]}}